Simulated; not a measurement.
{"formula": "CoPtGe", "space_group": "P2_1/m", "property": "Bader charges", "method": {"name": "r²SCAN, with Bader's analysis of the density", "program": "our DFT code", "known_error": "In our tests on over 100 crystals, our DFT code's and VASP's mean charges of an element differed by 0.01 e in the median, and by about 0.3 e at most, in perchlorates, where our DFT code's match a calculation with all the electrons."}, "notes": ["A Bader charge is not an oxidation state: in a salt it's usually smaller, and in an alloy it also counts how the atoms share the space.", "Our own script averages the atoms' charges, and gives any maximum of the density on a bond between two like atoms of a non-metal or metalloid to those atoms.", "Electrons between the atoms, as in an electride, count as an atom's unless the density has a maximum there.", "The values leave out spin–orbit coupling.", "The remaining notes are on the crystal's structure and ground state.", "r²SCAN puts the magnetic metals Cr, Fe and Co too low in energy beside many of their compounds, so one that has been made can seem unstable, most of all where that element is among its competing phases.", "r²SCAN can give a metal moments that are too large, or that the real one lacks, and can choose the wrong order."], "caution": "The crystal's structure or ground state is in some doubt; see the notes after the results.", "values": {"mean_charges_e": {"Co": 0.24, "Pt": -0.64, "Ge": 0.4}, "mean_basin_volumes_Å3": {"Co": 10.6, "Pt": 18.3, "Ge": 12.6}}, "structure": {"cell": {"a": 3.854, "b": 3.648, "c": 5.986, "beta": 99.98}, "sites": [["Co", "2e", 0.2282, 0.25, 0.4995], ["Pt", "2e", 0.8129, 0.25, 0.8403], ["Ge", "2e", 0.6615, 0.25, 0.2273]], "relaxed_in": "r²SCAN", "starting_structure": "a calculated one from the Alexandria database"}, "ground_state": {"method": "r²SCAN", "program": "our DFT code", "energy_above_hull_meV_per_atom": 117, "magnetic_order": "ferromagnetic", "kind_of_order_is_decided_in_this_method": false}, "notes_on_the_results": {"notes": ["The remaining notes are on the crystal's structure and ground state.", "The magnetic order is undecided, since the lowest states are too close to rank with confidence."]}, "run_times": {"this_property": ["Our DFT code, r²SCAN single point with Bader charges (6 atoms, 1,440 k-points, spin-polarised): 68 s on 16 vCPUs (AMD EPYC)."]}}